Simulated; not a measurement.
{"formula": "Nb2FeNiSn2", "space_group": "I-42d", "property": "dielectric response", "method": {"name": "r²SCAN perturbation theory, at 0 K", "program": "dft"}, "notes": ["In our tests on crystals that have gaps under 1.5 eV and no Pb or Bi, the electronic permittivity was up to 40% off.", "The indices and the reflectance, at normal incidence, hold well below the gap and above the vibrations, and the polarisability is by Clausius and Mossotti's relation. A single permittivity is a mean over directions, and the single index and the reflectance follow from the mean electronic permittivity. The principal indices are listed lowest first, and the birefringence is their spread.", "Tensors have x along a and y in the plane of a and b, and a Born tensor is that of the atom at its site's listed position, with a row for each direction of the field.", "The listed frequencies are harmonic, at Γ and transverse, with each degenerate set given once. Stability away from Γ wasn't calculated.", "The static permittivity is for a cell that keeps its shape, so it leaves out any part from a piezoelectric strain.", "The values leave out spin–orbit coupling.", "The remaining notes are on the crystal's structure and ground state.", "In an intermetallic compound, boride, carbide or silicide of a transition metal, the gap in r²SCAN can be too wide as well as too narrow."], "caution": "Some of these results are doubtful; see the notes after them.", "structure": {"cell": {"a": 5.955, "c": 11.897}, "sites": [["Nb", "8d", 0.2378, 0.25, 0.125], ["Fe", "4a", 0, 0, 0], ["Ni", "4b", 0, 0, 0.5], ["Sn", "8d", 0.745, 0.25, 0.125]], "relaxed_in": "r²SCAN", "starting_structure": "a calculated one from the Open Quantum Materials Database"}, "values": {"static_permittivity": 38.3, "electronic_permittivity": 24.2, "ionic_permittivity": 14.0, "refractive_index": 4.92, "principal_refractive_indices": [4.909, 4.909, 4.955], "birefringence": 0.046, "reflectance_below_the_gap": 0.439, "electronic_polarisability_Å3_per_formula_unit": 22.3, "static_permittivity_tensor": [[37.2, 0, 0], [0, 37.2, 0], [0, 0, 40.5]], "electronic_permittivity_tensor": [[24.1, 0, 0], [0, 24.1, 0], [0, 0, 24.6]], "born_charges_e": [{"site": "Nb", "mean": 4.31, "tensor": [[4.14, 0, 0], [0, 4.42, 0.99], [0, 1.11, 4.38]]}, {"site": "Fe", "mean": -7.41, "tensor": [[-7.31, 0.1, 0], [-0.1, -7.31, 0], [0, 0, -7.61]]}, {"site": "Ni", "mean": -4.58, "tensor": [[-4.6, 0.06, 0], [-0.06, -4.6, 0], [0, 0, -4.54]]}, {"site": "Sn", "mean": 1.68, "tensor": [[1.69, 0, 0], [0, 1.67, -0.03], [0, 0.17, 1.7]]}], "infrared_active_frequencies_cm-1": [96, 102, 153, 185, 196, 204, 206, 208, 239, 244, 248, 257, 257, 280], "permittivity_that_each_adds": [0.67, 0.07, 0.0, 1.05, 0.25, 0.07, 0.25, 0.07, 1.08, 0.04, 2.72, 3.69, 1.6, 2.47], "other_optical_frequencies_cm-1": [98, 101, 114, 114, 199, 241, 244, 244, 252, 289], "highest_polar_longitudinal_frequency_cm-1": 323}, "ground_state": {"method": "r²SCAN", "program": "dft", "energy_above_hull_meV_per_atom": 0, "magnetic_order": "none"}, "notes_on_the_results": {"notes": ["The k-mesh may be coarse for the vibrations. It wasn't refined further, since a small error in their forces would change the static permittivity by under 4%.", "The least direct gap is only 0.98 eV in r²SCAN, whose gaps are usually too narrow, so the electronic permittivity and the figures that grow with it may be too large. In our tests r²SCAN's ε∞ was 7% above measurement in GaAs, but 29% in Cu₂O, whose band edge has d states.", "Of the 14.0 that the ions add to the mean permittivity, 3.69 comes from the vibration at 257 cm⁻¹ (kinetic energy 59% Fe, 22% Ni and 12% Nb), 2.72 from that at 248 cm⁻¹ (67% Fe, 21% Sn and 12% Nb) and 2.47 from that at 280 cm⁻¹ (80% Fe). The lowest vibration that adds 0.1 or more is at 96 cm⁻¹ (60% Sn and 32% Nb), and adds 0.67. The polar vibrations' mean frequency, weighted by what each adds and taken over inverse squares, is 216 cm⁻¹.", "The lowest optical vibration's kinetic energy is 60% Sn and 32% Nb, and the highest one's 78% Fe and 21% Ni."], "on_the_method": {"known_error": "In our tests against measurements, in r²SCAN, electronic permittivities over 5, in transition metals' compounds, were typically 16% too high (12 crystals), and static ones from 20 to 40 were 16% off (20, mostly measured at room temperature)."}}, "run_times": {"this_property": ["r²SCAN DFPT Γ-point phonons, permittivity and Born charges with their ground state (12 atoms, 147 k-points, further k-points of its own for the field's response): 80 s on 16 vCPUs (AMD EPYC)."]}}